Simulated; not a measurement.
{"formula": "Au5In6", "space_group": "C2/m", "property": "orbital make-up of the electronic states", "method": {"name": "r²SCAN, with Löwdin's projections of the states", "program": "our DFT code", "known_error": "In our tests on 61 crystals, our DFT code and VASP agreed within 0.05 eV on a centre and 1 point on a share nine times in ten, but another choice of orbitals often changes a share by 10 to 60% of itself, and typically moves a centre by 0.1 eV, or by 0.3 for an early metal's d and 0.7 for a metal's p."}, "notes": ["Our DFT code projects the states on free atoms' orbitals, made orthogonal by Löwdin's method, and our own script averages over energy, so counts and shares are approximate.", "A shell's centre is the mean energy of the middle 80% of its filled states, over all its element's atoms, and its marks are the means around their 10% and 90% points. Its count includes its share of the bonds, so a formally empty shell has one too.", "Energies are from the Fermi level, and states are counted down to −12 eV, or −17 for In 5s and In 5p. A shell may have gaps between its marks, so its centre is a mean and needn't be a level. Weight in a distant band can pull a mark far out, and the centre too.", "Densities of states are of both spins, and are converged to about 5%, except beside narrow peaks and in dips. Those at the Fermi level are averaged over about 0.1 eV, so beside a steep edge they take in its tail.", "The rest of the states lies in shells that aren't named, such as most elements' outer s, or in no orbital, as between the atoms. Most metals' empty p shells aren't projected on, so their neighbours' counts and shares take in part of that weight.", "These states are calculated without spin–orbit coupling, which would split Au 5d and In 5p."], "values": {"filled_shells": {"Au 5d": {"electrons_per_atom": 9.6, "centre_eV": -4.86, "lower_mark_eV": -5.9, "upper_mark_eV": -3.9}, "In 5s": {"electrons_per_atom": 1.4, "centre_eV": -5.04, "lower_mark_eV": -8.2, "upper_mark_eV": -1.0}, "In 5p": {"electrons_per_atom": 1.8, "centre_eV": -3.55, "lower_mark_eV": -7.3, "upper_mark_eV": -0.5}}, "states_at_the_fermi_level_per_eV_per_atom": 0.39, "mean_states_per_eV_per_atom_in_ranges_from_the_fermi_level": {"−1.5 to 0 eV": 0.34, "−0.3 to 0 eV": 0.37, "0 to 0.3 eV": 0.42, "0 to 1.5 eV": 0.39}, "shares_at_the_fermi_level_percent": {"In 5p": 59, "In 5s": 20, "Au 5d": 9, "the rest": 12}, "states_at_the_fermi_level_per_eV_per_atom_of_its_element": {"Au 5d": 0.078, "In 5s": 0.14, "In 5p": 0.43}}, "structure": {"cell": {"a": 6.617, "b": 11.717, "c": 7.259, "beta": 106.44}, "sites": [["Au", "2a", 0, 0, 0], ["Au", "4g", 0, 0.3731, 0], ["Au", "4h", 0, 0.184, 0.5], ["In", "4i", 0.2118, 0, 0.7092], ["In", "8j", 0.2175, 0.1847, 0.2164]], "relaxed_in": "r²SCAN", "starting_structure": "a calculated one from the Alexandria database"}, "ground_state": {"method": "r²SCAN", "program": "our DFT code", "energy_above_hull_meV_per_atom": 97, "magnetic_order": "none"}, "notes_on_the_results": {"notes": ["Within 1.5 eV of the Fermi level the density of states, per eV and atom and averaged over about 0.1 eV, is highest (0.43) at +1.25 eV. Within 1.5 eV of the Fermi level it is lowest (0.29) at −1.35 eV."]}, "run_times": {"this_property": ["Our DFT code, r²SCAN single point with density of states (11 atoms, 245 k-points, 1,440-point k-mesh for the density of states): 1.7 min on 16 vCPUs (Intel Xeon)."]}}